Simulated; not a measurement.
{"formula": "Nd2Zr2O7", "space_group": "Fd-3m", "property": "the optical frequencies, with the atoms that move in each", "method": {"name": "lattice dynamics at Γ, starting from the crystal as relaxed in LDA", "program": "our DFT code", "run_in": "LDA", "as_run": ["Our DFT code calculated the vibrations at Γ by perturbation theory in LDA, for the relaxed crystal."], "in_general": "The harmonic frequencies at the zone centre of the primitive cell are calculated in the ground state's own method and magnetic order, for a metal or an insulator. They leave out the longitudinal shift, anharmonicity and the rest of the zone, so they can't show that a crystal is stable. Against 15 or more crystals' measurements, r²SCAN's and HSE06's highest frequency was typically 2 or 3% off, more if soft. Our DFT code gives the force constants, or VASP the forces on displaced atoms, from which our own scripts take them. The scripts impose the crystal's symmetry and the acoustic sum rule, and find the modes.", "caveats": ["Our PAW files hold the 4f electrons of Nd in the core, as those of a trivalent ion, so its 4f moments and levels are left out unless a method treats that shell by name."]}, "notes": ["Our DFT code calculated the vibrations at Γ by perturbation theory in LDA, for the relaxed crystal."], "values": {"lowest_optical_vibration_at_Γ_in_cm⁻¹": 55, "highest_vibration_at_Γ_without_the_longitudinal_shift_in_cm⁻¹": 758}, "structure": {"origin_choice": 2, "cell": {"a": 10.56}, "sites": [["Nd", "16c", 0, 0, 0], ["Zr", "16d", 0.5, 0.5, 0.5], ["O", "8a", 0.125, 0.125, 0.125], ["O", "48f", 0.4141, 0.125, 0.125]], "relaxed_in": "LDA", "starting_structure": "a measured one from the Crystallography Open Database"}, "notes_on_the_results": {"notes": ["Optical vibrations at Γ in cm⁻¹, each with the element that has the largest share of its kinetic energy: 55 (×3, 99% Nd), 91 (×2, 81% Nd), 96 (×3, 53% Zr), 127 (×3, 85% Nd), 133 (×3, 93% Zr), 136 (×2, 63% O), 193 (×3, 45% Zr), 213 (×3, 93% O), 246 (79% Nd), 260 (×3, 100% O), 290 (94% Zr), 295 (×3, 97% O), 321 (×3, 100% O), 339 (×2, 100% O), 341 (×3, 51% Zr), 357 (84% O), 393 (×2, 60% Zr), 403 (×3, 90% O), 418 (×3, 100% O), 493 (100% O), 505 (×3, 92% O), 542 (×3, 100% O), 575 (×3, 100% O), 577 (×3, 98% O), 758 (×3, 100% O). In a polar crystal these are the transverse frequencies.", "Each element's frequency in cm⁻¹, if one of its atoms moved in every primitive cell, all in step, with the other atoms held, as a root mean square over sites and directions: Nd 144, Zr 240 and O 438. The root mean square of all the frequencies at Γ, with the three acoustic ones as zero, is 369 cm⁻¹."]}, "run_times": {"this_calculation": ["Our DFT code, LDA DFPT Γ-point phonons with their ground state (22 atoms, 3×3×3 k-mesh): 18 s on 16 vCPUs (AMD EPYC)."]}}